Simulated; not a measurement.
{"formula": "NaPmCr2O8", "space_group": "I-4m2", "property": "orbital make-up of the electronic states", "method": {"name": "r²SCAN, with Löwdin's projections of the states", "program": "our DFT code", "known_error": "In our tests on 61 crystals, our DFT code and VASP agreed within 0.05 eV on a centre and 1 point on a share nine times in ten, but another choice of orbitals often changes a share by 10 to 60% of itself, and typically moves a centre by 0.1 eV, or by 0.3 for an early metal's d and 0.7 for a metal's p."}, "notes": ["Our DFT code projects the states on free atoms' orbitals, made orthogonal by Löwdin's method, and our own script averages over energy, so counts and shares are approximate.", "A shell's centre is the mean energy of the middle 80% of its filled states, over all its element's atoms, and its marks are the means around their 10% and 90% points. Its count includes its share of the bonds, so a formally empty shell has one too.", "What a shell has below the lowest energy that is counted, as in the 2s bands of N, O and F, is left out, so its count can be short.", "Energies are from the valence-band top, and states are counted down to −12 eV. A shell may have gaps between its marks, so its centre is a mean and needn't be a level. Weight in a distant band can pull a mark far out, and the centre too.", "The shares of the highest filled and the lowest empty state are means over any states that are degenerate with them. Those within 0.3 eV can differ, since a flatter band nearby can outweigh that state.", "The rest of the states lies in shells that aren't named, such as most elements' outer s, or in no orbital, as between the atoms. Most metals' empty p shells aren't projected on, so their neighbours' counts and shares take in part of that weight.", "The d shell of Pm is wide enough to take in part of the neighbours' states, so its weight in the filled states can be too high.", "The remaining notes are on the crystal's structure and ground state.", "Pm is calculated as trivalent, with its 4f electrons held in the core, so their moment and levels are left out. Its PAW file is pslibrary's, regenerated with an added f projector that was set by agreement with VASP.", "The gap in r²SCAN is usually too narrow, but the 4f levels that are left out, above all Pr's and Tb's, can really lie inside a wide gap, and make the real one narrower still."], "structure": {"cell": {"a": 7.268, "c": 6.291}, "sites": [["Na", "2a", 0, 0, 0], ["Pm", "2c", 0, 0.5, 0.25], ["Cr", "2b", 0, 0, 0.5], ["Cr", "2d", 0, 0.5, 0.75], ["O", "8i", 0.1818, 0, 0.6537], ["O", "8i", 0.3235, 0, 0.0873]], "relaxed_in": "r²SCAN", "starting_structure": "a calculated one from the Alexandria database"}, "values": {"filled_shells": {"Pm 5d": {"electrons_per_atom": 1.1, "centre_eV": -2.71, "lower_mark_eV": -4.2, "upper_mark_eV": -0.9}, "Cr 3d": {"electrons_per_atom": 3.9, "centre_eV": -3.6, "lower_mark_eV": -4.2, "upper_mark_eV": -2.8}, "O 2p": {"electrons_per_atom": 4.7, "centre_eV": -1.97, "lower_mark_eV": -3.9, "upper_mark_eV": -0.3}}, "shares_within_0.3_eV_of_the_valence_band_top_percent": {"O 2p": 99, "the rest": 1}, "shares_within_0.3_eV_of_the_conduction_band_bottom_percent": {"Cr 3d": 52, "O 2p": 29, "Pm 5d": 14, "the rest": 5}, "shares_of_the_highest_filled_state_percent": {"O 2p": 100}, "shares_of_the_lowest_empty_state_percent": {"Cr 3d": 53, "O 2p": 24, "Pm 5d": 19, "the rest": 5}}, "ground_state": {"method": "r²SCAN", "program": "our DFT code", "energy_above_hull_meV_per_atom": 0, "magnetic_order_without_4f_moments": "none"}, "run_times": {"this_property": ["Our DFT code, r²SCAN single point with density of states (12 atoms, 6×6×6 k-mesh, 12×12×12 k-mesh for the density of states): 22 s on 16 vCPUs (Intel Xeon)."]}}